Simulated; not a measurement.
{"formula": "YPt2Zn9", "space_group": "I4_1/amd", "property": "plasma frequency and Fermi velocity", "method": {"name": "r²SCAN", "program": "The DFT code and BoltzTraP2 26.3.1", "known_error": "In our tests on 28 metals, its plasma frequencies missed the measured ones by 13% in the median and were mostly too high, most of all in the magnets Fe and FeSn, at 1.7 and 2.6 times the measured."}, "notes": ["BoltzTraP2 interpolated the bands from 430 irreducible k-points. The sums over the Fermi surface are at 300 K, without spin–orbit coupling. The plasma frequency is Drude's, unscreened. All electrons are taken to have one mean free path λ, which isn't calculated. Correlations that make electrons heavier are left out."], "values": {"plasma_frequency_eV": 3.14, "rms_fermi_velocity_1e5_m_per_s": 3.75, "resistivity_times_mean_free_path_1e-16_ohm_m2": 21.0, "lowest_plasma_frequency_eV": 2.78, "highest_plasma_frequency_eV": 3.3, "resistivity_times_mean_free_path_along_best_axis_1e-16_ohm_m2": 19.9, "resistivity_times_mean_free_path_along_worst_axis_1e-16_ohm_m2": 23.5}, "structure": {"origin_choice": 2, "cell": {"a": 10.449, "c": 6.845}, "sites": [["Y", "4a", 0, 0.75, 0.125], ["Pt", "8d", 0, 0, 0.5], ["Zn", "4b", 0, 0.25, 0.375], ["Zn", "32i", 0.121, 0.0428, 0.1755]], "relaxed_in": "r²SCAN", "starting_structure": "a calculated one from the Alexandria database"}, "ground_state": {"method": "r²SCAN", "program": "dft", "energy_above_hull_meV_per_atom": 22, "magnetic_order": "none"}, "notes_on_the_results": {"notes": ["The plasma frequency is 3.30 eV in the ab plane and 2.78 along c, with a root mean square of 3.14. On their own k-mesh, these sums have 0.42 states per eV and atom at the Fermi level.", "The resistivity times λ is 19.9 × 10⁻¹⁶ Ω m² in the ab plane and 23.5 along c, with a harmonic mean of 21.0."]}, "run_times": {"this_property": ["r²SCAN single point with band energies, 7 runs (24 atoms, 160 k-points): from 21 s (bands at 36 k-points) to 1.9 min (bands at 320 k-points) on 16 vCPUs (Intel Xeon), summing to 8.9 min.", "BoltzTraP2, band interpolation and Boltzmann transport, 4 runs (24 atoms, 10 bands): from 3 s (36 irreducible k-points) to 5 s (430 irreducible k-points) on 4 vCPUs (AMD EPYC), summing to 16 s.", "Together these used 2.4 vCPU-hours."]}}